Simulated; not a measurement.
{"material": "amorphous Zn₅₂Sn₄₈ oxide", "family": "amorphous oxide semiconductors", "design": {"base": "Sn", "second": "Zn", "second_percent": 52, "third": null, "third_percent": 0, "fourth": null, "fourth_percent": 0}, "nominal_atomic_percent": {"O": 59.68, "Sn": 19.35, "Zn": 20.97}, "method": "One cell of this glass, which learned potentials quenched from the melt and DFT then relaxed. One cell's values scatter about the glass's. Springs kept the hot anions from pairing. So fast a quench leaves more disorder than a real glass has, and the composition may really crystallise or unmix. VASP then calculated the cells in r²SCAN+rVV10 at one k-point, without spin. A cell counts as relaxed if no force is over 0.15 eV/Å. A learned potential proposes how the ions follow a strain or a field, and directions in which it slides are pinned. That can leave one cell's modulus a fifth too high. The moduli are Voigt's averages, an upper bound. Neighbours are counted within 1.32 times the cation's usual distance to its three nearest anions, and their means are over the cations. The mean bond length averages each kind of bond's median. The formation energy is from the elements' crystals and molecules, whose runs had their own cutoff and k-meshes, with no correction. The electrons' responses are plain r²SCAN's. The spectrum is of independent electrons on a finer mesh, with the empty bands raised by HSE06's shift. Tauc's line is fitted where α is 30,000 to 200,000 per cm, and no gap is given where it ends well below the cells' lowest transitions. The index is at 633 nm, from ε∞ in a finite field, with that spectrum's dispersion.", "check_against_measurements": {"summary": "Against measurements on dense films and bulk glasses of oxides and oxynitrides, this method's mean error, and its root-mean-square error in a change, were: density 1% low and 5% (45 cases); Young's modulus 18% low and 21% (29 cases); index 1% high and 3% (34 cases); dielectric constant κ 3% low and 37% (76 cases); Tauc gap 13% low and 23% (31 cases, and 1 with no value). Over amorphous materials of all sorts, they were 1% high and 2% for 50 bond lengths, and 1% high and 13% for 53 coordination numbers. No formation energy or thermal conductivity was compared.", "properties": {"density": {"bar": "met", "least_change_taken_as_resolved": "12%"}, "Young's modulus": {"bar": "missed, with an error in a change of 21% (23% among films), against a bar of 11% and 64% for predicting no change", "least_change_taken_as_resolved": "26%"}, "refractive index": {"bar": "missed, with an error in a change of 4.1% among films, against a bar of 3.5% and 19% for predicting no change", "least_change_taken_as_resolved": "7%"}, "dielectric constant κ": {"bar": "missed, with an error in a change of 37% (45% among films), against a bar of 15% and 90% for predicting no change", "least_change_taken_as_resolved": "57%"}, "mean bond length": {"bar": "missed, with an error in a change of 2.7% among films, against a bar of 2% and 22% for predicting no change", "least_change_taken_as_resolved": "4%"}, "mean coordination number": {"bar": "missed, with an error in a change of 13% (15% among films), against a bar of 10% and 69% for predicting no change", "least_change_taken_as_resolved": "17%"}}}, "atoms_in_the_cell": {"O": 59, "Sn": 19, "Zn": 21}, "density_g_per_cm3": 6.344, "youngs_modulus_gpa": 125.967, "mean_coordination": 5.2, "mean_bond_length_angstrom": 2.043, "formation_energy_ev_per_atom": -1.707, "bulk_modulus_gpa": 124.868, "shear_modulus_gpa": 47.29, "failures": [], "structure_from_the_learned_potential": {"cubic_cell_side_angstrom": 10.629, "positions_angstrom": {"O": [[4.994, 0.172, 7.889], [3.696, 5.507, 9.111], [4.108, 3.887, 6.894], [7.515, 1.801, 0.245], [3.663, 3.911, 3.881], [5.532, 7.608, 1.745], [9.742, 0.437, 2.606], [1.042, 6.693, 9.873], [1.222, 7.906, 3.46], [8.44, 3.322, 2.372], [5.222, 10.621, 0.43], [4.997, 7.11, 6.473], [9.006, 7.352, 9.301], [7.869, 6.16, 0.874], [0.471, 1.847, 10.526], [2.953, 9.105, 5.715], [7.761, 8.329, 6.703], [3.701, 6.875, 4.087], [2.382, 10.534, 10.327], [2.951, 8.42, 0.936], [0.288, 5.338, 4.702], [0.259, 5.077, 7.874], [7.143, 0.011, 3.343], [8.806, 0.156, 5.89], [6.335, 5.76, 8.297], [8.475, 5.642, 3.602], [8.998, 3.176, 4.846], [9.16, 8.485, 3.772], [5.779, 2.362, 2.807], [6.342, 2.13, 5.4], [10.584, 8.457, 0.819], [4.195, 10.097, 3.25], [3.269, 2.025, 1.252], [5.761, 4.056, 0.258], [5.885, 8.248, 9.223], [0.629, 2.72, 3.306], [0.215, 5.35, 1.593], [2.614, 5.967, 6.335], [6.67, 7.573, 4.423], [3.732, 1.374, 5.215], [9.133, 4.492, 10.083], [0.726, 0.36, 5.414], [1.675, 10.601, 2.548], [1.832, 3.712, 9.392], [6.216, 4.904, 5.409], [0.172, 7.857, 6.229], [8.823, 5.805, 6.412], [5.839, 9.937, 5.516], [2.437, 1.166, 7.888], [9.784, 2.494, 7.564], [2.905, 8.405, 8.494], [3.292, 5.201, 1.423], [7.631, 0.044, 8.678], [7.988, 9.405, 0.631], [6.534, 2.475, 8.053], [1.34, 3.261, 6.134], [4.375, 2.326, 9.273], [5.999, 4.869, 2.806], [0.1, 9.458, 8.694]], "Sn": [[7.682, 3.779, 0.583], [4.435, 7.131, 8.412], [5.446, 0.812, 4.097], [7.074, 3.581, 4.051], [4.768, 2.011, 6.958], [6.965, 6.474, 6.447], [6.075, 1.122, 9.592], [10.132, 4.168, 6.298], [9.896, 6.416, 0.239], [10.093, 4.37, 3.119], [4.198, 5.235, 5.286], [0.055, 9.264, 2.642], [1.537, 8.677, 10.013], [4.447, 3.677, 1.919], [7.707, 9.398, 4.855], [6.964, 6.622, 2.658], [1.9, 7.435, 5.228], [2.438, 1.872, 9.858], [3.434, 10.386, 1.412]], "Zn": [[9.626, 6.868, 4.793], [9.012, 9.492, 9.652], [6.466, 9.491, 7.62], [10.458, 3.316, 9.333], [8.115, 1.473, 7.304], [10.408, 9.731, 6.724], [2.255, 5.285, 10.488], [10.166, 6.858, 7.814], [7.206, 6.776, 9.682], [2.215, 4.508, 7.63], [7.994, 0.422, 1.625], [2.42, 10.569, 4.487], [6.154, 8.921, 0.514], [9.853, 1.278, 4.443], [3.625, 6.997, 2.074], [3.161, 10.041, 7.496], [0.847, 1.572, 6.973], [4.727, 8.455, 4.801], [0.598, 1.559, 1.741], [2.208, 2.86, 4.488], [5.196, 4.183, 8.954]]}}, "structure_relaxed_by_dft": {"cubic_cell_side_angstrom": 10.617, "positions_angstrom": {"O": [[4.978, 0.163, 7.885], [3.683, 5.498, 9.106], [4.107, 3.879, 6.89], [7.51, 1.804, 0.244], [3.675, 3.894, 3.878], [5.515, 7.586, 1.732], [9.728, 0.454, 2.608], [1.037, 6.688, 9.851], [1.237, 7.917, 3.44], [8.44, 3.32, 2.373], [5.22, 0.001, 0.446], [5.001, 7.101, 6.473], [8.99, 7.353, 9.284], [7.864, 6.164, 0.873], [0.462, 1.818, 10.505], [2.94, 9.072, 5.701], [7.76, 8.312, 6.696], [3.698, 6.849, 4.079], [2.393, 10.519, 10.304], [2.944, 8.41, 0.928], [0.307, 5.361, 4.699], [0.259, 5.076, 7.878], [7.134, 0.008, 3.34], [8.79, 0.157, 5.885], [6.337, 5.745, 8.3], [8.485, 5.653, 3.587], [8.993, 3.18, 4.844], [9.16, 8.49, 3.774], [5.776, 2.345, 2.798], [6.332, 2.125, 5.395], [10.575, 8.45, 0.817], [4.193, 10.072, 3.248], [3.262, 2.018, 1.255], [5.751, 4.042, 0.261], [5.862, 8.244, 9.216], [0.64, 2.733, 3.296], [0.227, 5.341, 1.576], [2.622, 5.961, 6.34], [6.664, 7.565, 4.415], [3.716, 1.367, 5.2], [9.13, 4.489, 10.075], [0.72, 0.356, 5.4], [1.674, 10.598, 2.534], [1.828, 3.702, 9.393], [6.217, 4.9, 5.397], [0.174, 7.851, 6.223], [8.816, 5.788, 6.4], [5.828, 9.924, 5.516], [2.449, 1.175, 7.863], [9.771, 2.488, 7.551], [2.885, 8.392, 8.476], [3.292, 5.189, 1.428], [7.619, 0.043, 8.672], [7.987, 9.389, 0.644], [6.519, 2.475, 8.043], [1.338, 3.271, 6.124], [4.367, 2.318, 9.276], [6.011, 4.853, 2.797], [0.102, 9.466, 8.681]], "Sn": [[7.674, 3.78, 0.586], [4.413, 7.126, 8.403], [5.437, 0.806, 4.094], [7.07, 3.568, 4.05], [4.743, 1.995, 6.953], [6.963, 6.455, 6.458], [6.068, 1.121, 9.586], [10.124, 4.17, 6.3], [9.887, 6.415, 0.231], [10.095, 4.382, 3.119], [4.199, 5.219, 5.285], [0.05, 9.269, 2.635], [1.531, 8.674, 9.997], [4.443, 3.662, 1.917], [7.695, 9.385, 4.853], [6.953, 6.616, 2.652], [1.883, 7.399, 5.208], [2.434, 1.863, 9.845], [3.43, 10.374, 1.41]], "Zn": [[9.601, 6.872, 4.795], [8.99, 9.483, 9.633], [6.457, 9.475, 7.61], [10.444, 3.3, 9.324], [8.102, 1.475, 7.287], [10.391, 9.724, 6.716], [2.234, 5.273, 10.495], [10.169, 6.862, 7.814], [7.189, 6.783, 9.683], [2.221, 4.521, 7.646], [7.979, 0.438, 1.623], [2.413, 10.537, 4.473], [6.148, 8.917, 0.527], [9.834, 1.288, 4.44], [3.608, 6.991, 2.071], [3.142, 10.02, 7.467], [0.85, 1.573, 6.951], [4.72, 8.436, 4.8], [0.604, 1.574, 1.738], [2.213, 2.845, 4.486], [5.194, 4.174, 8.936]]}}, "run_times": ["melt and quench on the learned potential PET-MAD-S 1.6 (with VASP's single points, to correct its pressure), 6 runs (99 to 102 atoms): 2,139 to 4,977 s each on 16 vCPUs (AMD EPYC, Intel Xeon).", "r²SCAN+rVV10 relaxation in VASP, 6 runs (99 to 102 atoms): 563 to 3,742 s each on 16 vCPUs (AMD EPYC).", "r²SCAN response to a field in VASP, 4 runs (99 to 102 atoms): 2,096 to 3,259 s each on 16 vCPUs (AMD EPYC).", "r²SCAN+rVV10 force constants in VASP, 4 runs (99 to 102 atoms): 1,756 to 2,452 s each on 16 vCPUs (AMD EPYC, Intel Xeon).", "r²SCAN+rVV10 elastic constants in VASP, 6 runs (99 to 102 atoms): 2,298 to 4,391 s each on 16 vCPUs (AMD EPYC, Intel Xeon).", "HSE06 levels in VASP, 4 runs (99 to 102 atoms): 300 to 455 s each on 16 vCPUs (AMD EPYC).", "r²SCAN optical spectrum in VASP, 4 runs (99 to 102 atoms): 2,202 to 2,781 s each on 16 vCPUs (AMD EPYC, Intel Xeon)."]}